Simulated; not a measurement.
{"step": "CH3CH2I* → CH3CHI* + H*", "covered_by": "acac*, 4 in the cell, or 2.3 a nm²", "abbreviations": {"acac": "acetylacetonate, C5H7O2"}, "face": "Mo(110)", "about": "Part of a network of reactions for the thermal atomic layer deposition of Mo on itself. The slab was cut from the crystal at rev-vdW-DF2's lattice (a = 3.149 Å), and is 6.7 Å thick, with its lowest 50% of atoms held. In rev-vdW-DF2's tests of this slab with Cl, CO and an adatom, a finer k-mesh than the energies' moved an energy of adsorption by up to 0.03 eV (1.5%), a wider cell (where the site was the same) by 0.02 eV (0.8%), and more held layers by 0.02 eV (0.9%), where the percentages are of those energies' mean size. ", "method": "Plane-wave PAW DFT in our DFT code. rev-vdW-DF2 made the structures and vibrations, from starts that learned potentials proposed, and r²SCAN+rVV10, optB88-vdW and RPBE are single points on those structures. optB88-vdW is close kin to rev-vdW-DF2, so their agreement shows little. RPBE has no dispersion, so it binds large fragments too weakly, to the slab and to each other. A star marks what is adsorbed. Energies are electronic, with no zero-point energy unless they say so. PET-MAD ran with D3 dispersion. The slab is Mo100, with its lowest 50 atoms held, in a cell of 1.75 nm² by 25 Å, with a dipole correction. Its k-mesh is 2×2 shifted for structures and 3×3 for energies, which are extrapolated from a Gaussian smearing of 0.2 eV. Each energy had a search for lower electronic states. rev-vdW-DF2's also tested for a magnet, and the other methods have spin only where it found one. In a bond or a structure the slab's atoms are marked (s) and the layer's (l), and z is from the slab's highest atom under the layer alone. Atoms count as bonded within 1.22 times the sum of their covalent radii plus 0.1 Å, and hollows of different stacking aren't told apart. Wavenumbers are with the slab held still, so by the reduced mass the stretch of a bond to one of its atoms is too low, by up to about half where that atom is much the lighter. The layer is held still too, so the stretch of a heavy atom's bond to one of its light atoms can be several times too low. The layer's copies are spectators, and whatever the equation names is added to them. Every structure has that same count, which stay whole on the slab but are arranged anew, and its energy is taken against the layer alone, as its own search arranged it, which needn't be the lowest way. What is added can squeeze the spectators into the rest of a small cell, which can cost more than on a wide face at this coverage. Only a metal atom that is added, bare or in a complex, may bond to spectators, and not if one of its ligands is their like. Any other bond to one counts as another species, and so as another step. Whether such a layer would form, or last at a process's temperature, isn't tested here. Each reactant and product is at its lowest found, in a cell of its own with the whole layer.", "the_layer_alone_in_rev-vdW-DF2": {"copies_by_their_bonds": {"C to 1 Mo (×2); C to 2 Mo; O to 2 Mo (×2)": 3, "C to 2 Mo (×3); O to 2 Mo; O to 3 Mo": 1}}, "search": "The learned potential PET-MAD began 18 scans and 40 guesses with the bonds half made, tried tops in 80 further arrangements of the spectators, and refined the lowest. DFT tried 2 of its lowest paths, and a lower one may exist. Moves between sites, of the spectators too, are taken to be faster than the step.", "known_errors": ["Against 15 barriers of small molecules on Ru, Rh, Ir and NiAl, derived from measurements (three are those of functionals that match molecular beams, one of them RPBE), the mean absolute error was 0.41 eV (46% of the mean size) in rev-vdW-DF2, 0.50 (55%) in r²SCAN+rVV10, 0.35 (39%) in optB88-vdW and 0.16 (18%) in RPBE. On average rev-vdW-DF2 put the 7 from the gas 0.56 eV (77%) too low, the 5 splittings on the surface 0.29 eV (31%) too low and the 3 recombinations 0.28 eV (22%) too high. In rev-vdW-DF2, 29 differences between them of over 0.2 eV (0.87 on average) were 58% off, and 86% had the right sign. So rev-vdW-DF2 missed our pass mark (0.2 eV and 25%, with differences under 50% off and 85% right in sign). RPBE met it. Trends between faces are barely tested. No measured case had a halogen, a precursor or a large ligand, or was on Mo or a silicide.", "That check is of clean faces. Among spectators only two values were checked, water's binding among O on Ru and CO's barrier to burning among O on Rh (with 0.44 of a layer, against the measured 0.5), and the mean absolute error was 0.18 eV (20% of the mean size) in rev-vdW-DF2, 0.33 (37%) in r²SCAN+rVV10, 0.18 (21%) in optB88-vdW and 0.27 (30%) in RPBE. These are too few for a pass.", "A lower arrangement may exist. A fragment that is no step's reactant has seldom had such a start.", "Of 161 random states and tops on covered faces, a search twice as long from another seed found one lower by over 0.1 eV for 29 (18%), by 1.12 eV at most, and only a higher one for 25. It found one for 1 of the 2 that had none.", "In 14 random cases with no spin in the narrower cells, VASP's r²SCAN+rVV10 gave the saddles' heights over their two ends within 0.008 eV of this program's on average (1.0% of their mean size), and 0.04 eV at worst."], "outcome": "The top is a saddle that was converged on DFT's forces, with a negative curvature along its mode. DFT relaxations from its two sides gave the structures before and after it. Those could stop at 0.05 eV/Å, so either may be a shelf and no true minimum.", "top_above_the_reactants_eV": {"covered": {"rev-vdW-DF2": 0.98, "r²SCAN+rVV10": 0.99, "optB88-vdW": 1.09, "RPBE": 1.39, "range": "0.41 eV, 37% of their mean size (0.11 eV without RPBE)"}}, "top_above_the_free_molecule_eV": {"covered": {"rev-vdW-DF2": 0.02, "r²SCAN+rVV10": -0.12, "optB88-vdW": 0.01, "RPBE": 1.74, "range": "1.86 eV, 394% of their mean size (0.14 eV without RPBE)", "signs": "differ, but only by RPBE's"}}, "top_above_the_products_eV": {"covered": {"rev-vdW-DF2": 0.92, "r²SCAN+rVV10": 1.13, "optB88-vdW": 0.85, "RPBE": 0.75, "range": "0.38 eV, 42% of their mean size (0.28 eV without RPBE)"}}, "reaction_energy_eV": {"covered": {"rev-vdW-DF2": 0.06, "r²SCAN+rVV10": -0.14, "optB88-vdW": 0.25, "RPBE": 0.64, "range": "0.78 eV, 286% of their mean size (0.39 eV without RPBE)", "signs": "differ"}}, "rates": {"about": "By transition-state theory, at kT/h over the highest in free energy of the top and the two sides, with no tunnelling, diffusion or count of equivalent paths. Where two fragments meet, a constant is per site, and is to be multiplied by both coverages. The adsorbate's atoms vibrate harmonically on a rigid slab, with imaginary modes and those under 50 cm⁻¹ raised to that, which understates the entropy of what is loosely bound. They leave out the layer's own vibrations and the entropy of its arrangements.", "°C": [200, 300, 400], "forward": {"rev-vdW-DF2_zero_point_change_to_the_top_eV": -0.16, "rev-vdW-DF2_prefactor_over_the_top_at_300_°C_per_s": "8.0e+11", "log10_rate_constant_per_s": {"rev-vdW-DF2": [3.1, 4.7, 5.8], "r²SCAN+rVV10": [3.0, 4.6, 5.7], "optB88-vdW": [1.9, 3.6, 4.9], "RPBE": [-1.3, 1.1, 2.7], "range": [4.4, 3.6, 3.1], "range_without_RPBE": [1.2, 1.1, 0.9]}}, "backward": {"rev-vdW-DF2_zero_point_change_to_the_top_eV": -0.04, "rev-vdW-DF2_prefactor_over_the_top_at_300_°C_per_s": "1.4e+13", "log10_rate_constant_per_s": {"rev-vdW-DF2": [3.7, 5.4, 6.6], "r²SCAN+rVV10": [1.5, 3.6, 5.0], "optB88-vdW": [4.4, 6.0, 7.1], "RPBE": [5.4, 6.8, 7.8], "range": [3.9, 3.2, 2.8], "range_without_RPBE": [2.9, 2.4, 2.1]}}, "from_the_gas": {"about": "Of an ideal gas that is trapped at every collision, and then either leaves or takes this step, on 15 sites a nm². It assumes a free way to where the path begins, which may be a ready hole in the layer, so the real chance may be orders of magnitude lower.", "collisions_per_site_and_s_at_10_Pa": [6500.0, 5900.0, 5400.0], "log10_chance_per_collision_if_the_way_in_is_free": {"rev-vdW-DF2": [-3.7, -3.7, -3.7], "r²SCAN+rVV10": [-2.2, -2.5, -2.6], "optB88-vdW": [-3.6, -3.6, -3.6], "RPBE": [-22.0, -18.8, -16.6], "range": [19.8, 16.3, 14.0], "range_without_RPBE": [1.5, 1.2, 1.1]}}}, "in_rev-vdW-DF2": {"apart": {"CH3CH2I*": "I to 2 Mo", "CH3CHI*": "C to 1 Mo; I to 3 Mo", "H*": "H to 3 Mo"}, "along_the_path": {"before": {"eV_against_the_top_on_the_structures_mesh": -0.99, "parting_C5–H7_Å": 1.1, "bonded": "I to 2 Mo"}, "top": {"eV_against_the_top_on_the_structures_mesh": 0.0, "parting_C5–H7_Å": 1.52, "bonded": "C to 1 Mo; H to 1 Mo; I to 2 Mo"}, "after": {"eV_against_the_top_on_the_structures_mesh": -0.91, "parting_C5–H7_Å": 2.68, "bonded": "C to 1 Mo; H to 3 Mo; I to 3 Mo"}}, "at_the_top": {"bonds_to_the_slab_Å": {"C5–Mo(s)": [2.49], "H7–Mo(s)": [1.84], "I8–Mo(s)": [2.74, 2.85]}, "own_bonds_Å": {"C1–H2": 1.1, "C1–H3": 1.1, "C1–H4": 1.1, "C1–C5": 1.52, "C5–H6": 1.1, "C5–I8": 2.24}, "bader_charge_e": -0.39, "bader_charges_e": {"C1": 0.02, "H2": 0.0, "H3": 0.02, "H4": 0.01, "C5": -0.36, "H6": 0.07, "H7": -0.12, "I8": -0.03}, "work_function_eV": {"the_layer_alone": 3.74, "with_it": 3.54}, "wavenumbers_cm-1": "1221i 68 81 113 121 177 234 282 324 399 659 866 940 975 1006 1191 1355 1433 1438 1654 2929 2977 2979 3027", "to_the_nearest_spectators_Å": ["H4–H(l) 2.11", "C1–H(l) 2.30", "H6–O(l) 2.31"], "structure_Å": "C1 0.00 0.00 3.81; H2 0.34 0.70 4.59; H3 0.36 -0.99 4.12; H4 -1.10 -0.02 3.83; C5 0.58 0.38 2.45; H6 1.64 0.08 2.40; H7 -0.61 0.11 1.55; I8 0.71 2.61 2.30; Mo(s) 0.35 0.12 -0.01; Mo(s) -0.57 2.82 -0.11; Mo(s) 2.20 2.69 -0.13; H(l) -2.32 1.61 3.27; H(l) -0.31 -1.90 2.55; O(l) 3.57 -0.92 1.63"}}, "notes": ["Some of the clean face's values are from a cell of another width.", "The clean face's top is no saddle.", "In RPBE the reactant lies above the free molecule at this structure, so barriers and rates from that state mean little there."], "doubts": ["The barrier to getting through the layer from the gas has no estimate here, and may be what limits this step.", "Some of these results are doubtful; see the notes after them."], "notes_on_the_results": {"doubts": ["In rev-vdW-DF2 1 of 4 starts of CH3CHI* didn't stay as they were. The lowest of those became CH3CH* + I*, 0.80 eV below the given state, which may be short-lived."]}, "run_times": ["a search for a fragment's layers with the learned potential PET-MAD (212 atoms): 4,289 s on 16 vCPUs (AMD EPYC).", "anneals by molecular dynamics, and relaxations with a learned potential, and not DFT (156 atoms): 136 s on one shared H100.", "relaxations with a learned potential, and not DFT (156 atoms): 3 s on one shared H100.", "rev-vdW-DF2 relaxation of a slab in our DFT code, 4 runs (156 atoms): 498 to 811 s each on 16 vCPUs (AMD EPYC).", "a run of our DFT code that needed more memory, 3 runs (156 to 164 atoms): 304 to 439 s each on 16 vCPUs (AMD EPYC).", "rev-vdW-DF2 single point on a slab in our DFT code, with a search for lower electronic states, 3 runs (156 to 164 atoms): 338 to 485 s each on 32 vCPUs (AMD EPYC).", "a search for a fragment's poses with the learned potential PET-MAD (108 atoms): 541 s on 16 vCPUs (AMD EPYC).", "a search for a step's saddles with the learned potential PET-MAD, 2 runs (108 to 164 atoms): 2,550 to 5,731 s each on 16 vCPUs (Intel Xeon).", "a search for a fragment's poses among spectators with the learned potential PET-MAD (164 atoms): 1,266 s on 16 vCPUs (Intel Xeon).", "rev-vdW-DF2 search for a saddle and its ends in our DFT code, with the learned potential PET-MAD choosing the steps (164 atoms): 2,166 s on 16 vCPUs (AMD EPYC).", "r²SCAN+rVV10 single point on a slab in our DFT code, with a search for lower electronic states, 2 runs (156 to 164 atoms): 369 to 420 s each on 16 vCPUs (AMD EPYC).", "optB88-vdW single point on a slab in our DFT code, with a search for lower electronic states, 2 runs (156 to 164 atoms): 179 to 187 s each on 16 vCPUs (AMD EPYC, Intel Xeon).", "RPBE single point on a slab in our DFT code, with a search for lower electronic states, 2 runs (156 to 164 atoms): 149 to 331 s each on 16 vCPUs (AMD EPYC, Intel Xeon).", "rev-vdW-DF2 single point on a slab in our DFT code, with a search for lower electronic states (156 atoms): 78 s on 16 vCPUs (AMD EPYC).", "rev-vdW-DF2 force constants of an adsorbate by finite differences in our DFT code, 2 runs (164 atoms): 2,005 to 2,110 s each on 16 vCPUs (Intel Xeon)."]}